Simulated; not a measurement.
{"series": "Ions by the loss of NMe2 from Si(NMe2)ₙ(OMe), in the gas", "what_changes": "the number of NMe2 ligands, n", "about": "These values are gathered from the members' own records, and the series may have further members that aren't given here. A pair of members is compared in the methods that have both. The methods disagree on it if two put it in opposite orders, each by more than any stated margin, and it's otherwise too close to tell if one is within that margin. Signs are counted likewise. A percentage is null where the mean size is within the margin. Agreement between methods doesn't show that they're right.", "quantities": [{"quantity": "the threshold at 0 K of dissociative attachment, with the electron on what is lost, in eV", "methods_and_checks": ["A threshold is the least energy that an electron has to bring for the parts at rest, with no barrier or resonance calculated, and a negative one means that the step gives out energy. Single points in PySCF, in a triple-zeta basis with diffuse functions (quadruple zeta for CCSD(T)), on ωB97X-D3(BJ) structures, with a shared spin–orbit shift and, unless the value is vertical, zero-point energy. A member may never have been made. Each ion has the lowest form that any start reached. Other isomers weren't searched for, and may lie lower. Thresholds of attachment aren't checked against measurements."], "members": [{"member": "e⁻ + Si(NMe2)(OMe) → Si(OMe) + NMe2⁻", "ωB97M-V": 3.53, "PBE0-D3(BJ)": 3.41, "r²SCAN-D4": 3.33, "B2GP-PLYP-D3(BJ)": 3.49, "CCSD(T)": 3.5}, {"member": "e⁻ + Si(NMe2)2(OMe) → Si(NMe2)(OMe) + NMe2⁻", "ωB97M-V": 1.26, "PBE0-D3(BJ)": 1.51, "r²SCAN-D4": 1.51, "B2GP-PLYP-D3(BJ)": 1.43, "CCSD(T)": 1.38}, {"member": "e⁻ + Si(NMe2)3(OMe) → Si(NMe2)2(OMe) + NMe2⁻", "ωB97M-V": 3.91, "PBE0-D3(BJ)": 3.65, "r²SCAN-D4": 3.48, "B2GP-PLYP-D3(BJ)": 3.8}], "agreement": {"margin": 0.05, "all methods": {"on_each_member's_sign": {"agree": 3, "disagree": 0}, "on_each_pair's_order": {"agree": 3, "disagree": 0}}, "PBE0-D3(BJ) against ωB97M-V": {"on_each_member's_sign": {"agree": 3, "disagree": 0}, "on_each_pair's_order": {"agree": 3, "disagree": 0}, "mean_difference": -0.0433, "mean_absolute_difference_as_percent_of_the_mean_size": 7.2, "mean_absolute_difference_in_changes_between_members_as_percent_of_their_mean_size": 19.2}, "r²SCAN-D4 against ωB97M-V": {"on_each_member's_sign": {"agree": 3, "disagree": 0}, "on_each_pair's_order": {"agree": 3, "disagree": 0}, "mean_difference": -0.127, "mean_absolute_difference_as_percent_of_the_mean_size": 10.1, "mean_absolute_difference_in_changes_between_members_as_percent_of_their_mean_size": 25.7}, "B2GP-PLYP-D3(BJ) against ωB97M-V": {"on_each_member's_sign": {"agree": 3, "disagree": 0}, "on_each_pair's_order": {"agree": 3, "disagree": 0}, "mean_difference": 0.00667, "mean_absolute_difference_as_percent_of_the_mean_size": 3.7, "mean_absolute_difference_in_changes_between_members_as_percent_of_their_mean_size": 10.6}, "CCSD(T) against ωB97M-V": {"on_each_member's_sign": {"agree": 2, "disagree": 0}, "on_each_pair's_order": {"agree": 1, "disagree": 0}, "mean_difference": 0.045, "mean_absolute_difference_as_percent_of_the_mean_size": 3.1, "mean_absolute_difference_in_changes_between_members_as_percent_of_their_mean_size": 6.6}}}, {"quantity": "the threshold at 0 K of dissociative ionisation, in eV", "methods_and_checks": ["A threshold is the least energy that an electron has to bring for the parts at rest, with no barrier or resonance calculated, and a negative one means that the step gives out energy. Single points in PySCF, in a triple-zeta basis with diffuse functions (quadruple zeta for CCSD(T)), on ωB97X-D3(BJ) structures, with a shared spin–orbit shift and, unless the value is vertical, zero-point energy. A member may never have been made. Each ion has the lowest form that any start reached. Other isomers weren't searched for, and may lie lower. The check that follows covers only the members that are marked as within it. On 16 measured thresholds of dissociative ionisation (of halomethanes, three hydrides and three carbonyls), ωB97M-V is off by a mean of 0.25 eV (2.1%), which passes the limit of 3% that was set beforehand, as do its trends."], "members": [{"member": "e⁻ + Si(NMe2)(OMe) → Si(OMe)⁺ + NMe2 + 2 e⁻", "ωB97M-V": 10.03, "PBE0-D3(BJ)": 10.16, "r²SCAN-D4": 10.1, "B2GP-PLYP-D3(BJ)": 10.1, "CCSD(T)": 10.22}, {"member": "e⁻ + Si(NMe2)2(OMe) → Si(NMe2)(OMe)⁺ + NMe2 + 2 e⁻", "ωB97M-V": 9.84, "PBE0-D3(BJ)": 9.82, "r²SCAN-D4": 9.7, "B2GP-PLYP-D3(BJ)": 9.82, "CCSD(T)": 9.97}, {"member": "e⁻ + Si(NMe2)3(OMe) → Si(NMe2)2(OMe)⁺ + NMe2 + 2 e⁻", "ωB97M-V": 9.55, "PBE0-D3(BJ)": 9.44, "r²SCAN-D4": 9.31, "B2GP-PLYP-D3(BJ)": 9.47}], "agreement": {"margin": 0.05, "all methods": {"on_each_member's_sign": {"agree": 3, "disagree": 0}, "on_each_pair's_order": {"agree": 3, "disagree": 0}}, "PBE0-D3(BJ) against ωB97M-V": {"on_each_member's_sign": {"agree": 3, "disagree": 0}, "on_each_pair's_order": {"agree": 3, "disagree": 0}, "mean_difference": 0.0, "mean_absolute_difference_as_percent_of_the_mean_size": 0.9, "mean_absolute_difference_in_changes_between_members_as_percent_of_their_mean_size": 50.0}, "r²SCAN-D4 against ωB97M-V": {"on_each_member's_sign": {"agree": 3, "disagree": 0}, "on_each_pair's_order": {"agree": 3, "disagree": 0}, "mean_difference": -0.103, "mean_absolute_difference_as_percent_of_the_mean_size": 1.5, "mean_absolute_difference_in_changes_between_members_as_percent_of_their_mean_size": 64.6}, "B2GP-PLYP-D3(BJ) against ωB97M-V": {"on_each_member's_sign": {"agree": 3, "disagree": 0}, "on_each_pair's_order": {"agree": 3, "disagree": 0}, "mean_difference": -0.01, "mean_absolute_difference_as_percent_of_the_mean_size": 0.6, "mean_absolute_difference_in_changes_between_members_as_percent_of_their_mean_size": 31.3}, "CCSD(T) against ωB97M-V": {"on_each_member's_sign": {"agree": 2, "disagree": 0}, "on_each_pair's_order": {"agree": 1, "disagree": 0}, "mean_difference": 0.16, "mean_absolute_difference_as_percent_of_the_mean_size": 1.6, "mean_absolute_difference_in_changes_between_members_as_percent_of_their_mean_size": 31.6}}}, {"quantity": "the threshold at 0 K of dissociative attachment, with the electron on what remains, in eV", "methods_and_checks": ["A threshold is the least energy that an electron has to bring for the parts at rest, with no barrier or resonance calculated, and a negative one means that the step gives out energy. Single points in PySCF, in a triple-zeta basis with diffuse functions (quadruple zeta for CCSD(T)), on ωB97X-D3(BJ) structures, with a shared spin–orbit shift and, unless the value is vertical, zero-point energy. A member may never have been made. Each ion has the lowest form that any start reached. Other isomers weren't searched for, and may lie lower. Thresholds of attachment aren't checked against measurements."], "members": [{"member": "e⁻ + Si(NMe2)(OMe) → Si(OMe)⁻ + NMe2", "ωB97M-V": 3.64, "PBE0-D3(BJ)": 3.24, "r²SCAN-D4": 3.09, "B2GP-PLYP-D3(BJ)": 3.57, "CCSD(T)": 3.55}, {"member": "e⁻ + Si(NMe2)3(OMe) → Si(NMe2)2(OMe)⁻ + NMe2", "ωB97M-V": 3.18, "PBE0-D3(BJ)": 3.09, "r²SCAN-D4": 2.97, "B2GP-PLYP-D3(BJ)": 3.29}], "agreement": {"margin": 0.05, "all methods": {"on_each_member's_sign": {"agree": 2, "disagree": 0}, "on_each_pair's_order": {"agree": 1, "disagree": 0}}, "PBE0-D3(BJ) against ωB97M-V": {"on_each_member's_sign": {"agree": 2, "disagree": 0}, "on_each_pair's_order": {"agree": 1, "disagree": 0}, "mean_difference": -0.245, "mean_absolute_difference_as_percent_of_the_mean_size": 7.2, "mean_absolute_difference_in_changes_between_members_as_percent_of_their_mean_size": 67.4}, "r²SCAN-D4 against ωB97M-V": {"on_each_member's_sign": {"agree": 2, "disagree": 0}, "on_each_pair's_order": {"agree": 1, "disagree": 0}, "mean_difference": -0.38, "mean_absolute_difference_as_percent_of_the_mean_size": 11.1, "mean_absolute_difference_in_changes_between_members_as_percent_of_their_mean_size": 73.9}, "B2GP-PLYP-D3(BJ) against ωB97M-V": {"on_each_member's_sign": {"agree": 2, "disagree": 0}, "on_each_pair's_order": {"agree": 1, "disagree": 0}, "mean_difference": 0.02, "mean_absolute_difference_as_percent_of_the_mean_size": 2.6, "mean_absolute_difference_in_changes_between_members_as_percent_of_their_mean_size": 39.1}}}]}